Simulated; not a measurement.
{"formula": "Y8CoIn3", "space_group": "P6_3mc", "property": "relaxed structure and formation energy", "method": {"name": "r²SCAN", "program": "dft", "known_error": "On magnetic metals in our tests, it missed measured formation enthalpies by 0.08 eV per atom and volumes by 2% on average. Its competing phases and elements may have used one too. Put on one zero, their energies agreed within 0.13 meV per atom in nine of ten, but about one magnetic run in fifty ended in another state."}, "notes": ["A learned potential took the relaxation's first steps, and DFT finished it. No distortion of lower symmetry was looked for, except any that an order of spins or orbitals brings, so the crystal may be unstable against one.", "The hull is built from a list of measured and predicted phases of these elements, in the same method. Most of those were relaxed by a learned potential and then loosely by DFT, which in a few left the potential's cell as it was.", "In our tests the cohesive energies of 22 transition metals missed by 0.4 eV per atom on average, and a compound carries its elements' errors in proportion.", "A label such as Y1 counts that element's sites, in the structure's order.", "Our list of phases has no other structure of this formula, so none was compared.", "r²SCAN puts the magnetic metals Cr, Fe and Co too low in energy beside many of their compounds, so one that has been made can seem unstable, most of all where that element is among its competing phases. In our tests, the formation energies of CoSb, Co₂P, Zr₂Co, HfCo₂, FeGe, FeSi and Cr₃Si lay about 0.1 to 0.2 eV per atom above measured ones, but those of Pt's alloys with Cr or Fe (CrPt₃, FePt, FePt₃ and Fe₃Pt) lay about as far below.", "r²SCAN can give a metal moments that are too large, or that the real one lacks, and can choose the wrong order."], "caution": "Some of these results are doubtful; see the notes after them.", "structure": {"cell": {"a": 10.382, "c": 7.076}, "sites": [["Y", "2a", 0, 0, 0], ["Y", "2b", "1/3", "2/3", 0.0982], ["Y", "6c", 0.177, 0.823, 0.7787], ["Y", "6c", 0.4647, 0.5353, 0.4868], ["Co", "2b", "1/3", "2/3", 0.7117], ["In", "6c", 0.1636, 0.8364, 0.2383]], "relaxed_in": "r²SCAN", "before_relaxation": {"source": "a calculated one from the Materials Project", "space_group": "P6_3mc", "cell": {"a": 10.386, "c": 7.078}, "sites": [["Y", "2a", 0, 0, 0], ["Y", "2b", "1/3", "2/3", 0.0977], ["Y", "6c", 0.1771, 0.8229, 0.7792], ["Y", "6c", 0.4644, 0.5356, 0.4861], ["Co", "2b", "1/3", "2/3", 0.7111], ["In", "6c", 0.1634, 0.8366, 0.2383]]}}, "values": {"formation_energy_eV_per_atom": -0.429, "energy_above_hull_meV_per_atom": 0, "cohesive_energy_eV_per_atom": 4.17, "band_gap_eV": 0.0, "states_at_fermi_level_per_eV_per_atom": 0.11, "unenhanced_sommerfeld_coefficient_mJ_per_K2_per_mol_of_atoms": 0.26, "density_g_per_cm3": 5.6, "volume_Å3_per_atom": 27.52, "magnetic_order": "antiferromagnetic", "kind_of_order_is_decided_in_this_method": true, "net_moment_μB_per_formula_unit": 0.0, "dimensions_of_bonding": 3, "is_polar": true, "nearest_neighbours_Å": {"Y–Co": 2.74, "Y–In": 3.08}, "neighbours": {"Y1": "6 In (3 at 3.39 and 3 at 3.48 Å) and 8 Y (2 at 3.54, 3 at 3.55 and 3 at 3.74 Å)", "Y2": "1 Co at 2.74 Å, 3 In at 3.21 Å and 9 Y (3 at 3.61, 3 at 3.63 and 3 at 3.72 Å)", "Y3": "1 Co at 2.85 Å, 4 In (2 at 3.08, 1 at 3.26 and 1 at 3.83 Å) and 7 Y at 3.33 to 3.74 Å [distorted anticuboctahedron]", "Y4": "1 Co at 2.85 Å, 4 In (2 at 3.28 and 2 at 3.82 Å) and 8 Y at 3.33 to 3.76 Å", "Co": "7 Y (1 at 2.74 and 6 at 2.85 Å)", "In": "11 Y at 3.08 to 3.83 Å"}, "lowest_mixture_of_other_formulas": [{"formula": "Y2In", "space_group": "P6_3/mmc", "share_of_atoms": 0.7, "formation_energy_eV_per_atom": -0.495, "structure_is_from": "the Materials Project"}, {"formula": "Y12Co5In", "space_group": "Immm", "share_of_atoms": 0.3, "formation_energy_eV_per_atom": -0.167, "structure_is_from": "Alexandria"}], "energy_above_that_mixture_meV_per_atom": -32}, "notes_on_the_results": {"notes": ["The states at the Fermi level are averaged over about 0.1 eV. Its bands overlap so little that this average may be what gives it most of them, so they and the Sommerfeld coefficient are only rough.", "The formation energy is relative to hcp Y (ferromagnetic in r²SCAN, unlike the real metal; the moments lower it by about 40 meV per atom), ferromagnetic fcc Co (lower in r²SCAN than its usual form) and tetragonal In.", "The relaxed crystal is itself among the listed phases, one from the Materials Project, and the Materials Project or the COD lists a sample in its space group.", "Any gap is under 0.05 eV, as the valence and conduction bands touch or nearly do."]}, "run_times": {"relaxation_and_ground_state": ["r²SCAN single point, 2 runs (24 atoms): 46 s (96 k-points, light settings) and 1.7 min (36 k-points, spin-polarised) on 4 vCPUs (AMD EPYC).", "r²SCAN single point, 8 runs (spin-polarised): from 34 s (24 atoms, 96 k-points, light settings) to 4.1 min (48 atoms, 100 k-points) on 16 vCPUs (AMD EPYC), summing to 15 min.", "r²SCAN relaxation (24 atoms, 96 k-points, spin-polarised, 5 steps): 1.9 min on 16 vCPUs (AMD EPYC).", "r²SCAN single point with band energies, 3 runs (48 atoms, 100 k-points, spin-polarised): from 3.6 min (bands at 9 k-points) to 6.7 min (bands at 64 k-points) on 16 vCPUs (AMD EPYC), summing to 16 min.", "Together these used 8.8 vCPU-hours."]}}